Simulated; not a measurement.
{"material": "amorphous Ti₀.₉B₀.₁O₁.₁₉N₀.₅₁ on 4H-SiC", "family": "amorphous insulators on GaN and silicon carbide", "design": {"channel": "4H-SiC", "host": "Ti", "guest": "B", "share": 0.1, "nitrogen": 0.3}, "what": "one cell of amorphous Ti₀.₉B₀.₁O₁.₁₉N₀.₅₁", "formula": "Ti36B4N20O48", "method": "Quenched from the melt with the learned potential PET-MAD, which also gave the vibrations, and relaxed with its cell in r²SCAN (our DFT code). The gap with vibrations is from one snapshot, so its difference from the gap at rest is noisy. A gap is at Γ. It passes over one filled level for every 20 anions, and up to as many empty ones that are spread over fewer than ten atoms. Our DFT code is version 0.2.0, and VASP is version 6.6.1, in our patched build r10. PET-MAD gives forces in two ways, as the gradient of its energy and by a quicker direct prediction, which needn't agree with it. This cell was quenched with the gradient, and the glasses in the method's own check against measurements with the direct forces. The optical permittivity is from r²SCAN in VASP.", "check_against_measurements": {"summary": "Barriers for holes were compared with 18 photoemission values from three groups, mostly of simple oxides on GaN. A change of insulator within one group's values was 0.63 eV off, against 1.03 eV for predicting no change, but among the metal oxides alone it was hardly better than predicting no change. Barriers for electrons failed the same check (1.6 eV off, no better than no change), and oxynitrides, the interface's own dipole and the other properties are unchecked.", "properties": {"barrier for holes": {"bar": "missed, with an error in a change of 0.63 eV, where 0.5 was allowed and predicting no change gives 1.03", "least_change_taken_as_resolved": "0.65 eV"}}, "failed": {"barrier for electrons": "an error in a change of 1.63 eV, against a bar of 0.50 and 1.60 for predicting no change"}}, "known_limit": "Against 12 measured cases on GaN and SiC, ten of this method's conduction edges were within about 0.8 eV, as often high as low. MgO's was about 3 eV too low, and that of an oxide of Al and Ti 1.5 eV too high. So a change in the barrier for electrons between insulators was no better than predicting none.", "caveats": ["By our own rule, a cell is partly crystallised if its cations' strongest Bragg peak is over half a perfect crystal's. Glassy ones have 0.15 to 0.4 of it, and some lie between.", "The hybrid's gaps of these glasses can miss those of real films by about 2 eV either way. Silica's is 9.9 eV against a measured 8.9 (Afanas'ev and Stesmans, 2000), and MgO's barriers on GaN are 2.3 eV for holes and 0.1 for electrons, against a measured 1.2 and 2.8 (Supardan and colleagues, 2019)."], "quench_ps": 14.1, "partly_crystallised": false, "density_g_cm3": 3.487, "optical_permittivity_zz": 6.217, "gap_ev": {"r2scan": 2.409, "hse06": 3.346, "dielectric_dependent_pbe0": 3.376, "dielectric_dependent_pbe0_with_vibrations": 3.292}, "cations": {"B": {"anions_around": 3.0, "median_bond_angstrom": 1.406}, "Ti": {"anions_around": 5.306, "median_bond_angstrom": 1.947}}, "largest_force_left_ev_angstrom": 0.054, "structure_from_learned_potential": {"lattice_angstrom": [[11.047, 0.0, 0.0], [0.0, 11.047, 0.0], [0.0, 0.0, 11.047]], "sites_fractional": [["Ti", 0.076, 0.5861, 0.3339], ["B", 0.0839, 0.1095, 0.5013], ["Ti", 0.7267, 0.4342, 0.8281], ["N", 0.2752, 0.8235, 0.543], ["Ti", 0.33, 0.9799, 0.5036], ["O", 0.7781, 0.8024, 0.1005], ["Ti", 0.6994, 0.6329, 0.0823], ["Ti", 0.1689, 0.0878, 0.7428], ["N", 0.3921, 0.1747, 0.4557], ["O", 0.1771, 0.0323, 0.4746], ["O", 0.9738, 0.9201, 0.1078], ["Ti", 0.3698, 0.5767, 0.2698], ["O", 0.9743, 0.712, 0.2677], ["O", 0.3047, 0.5907, 0.6149], ["O", 0.4365, 0.7225, 0.7502], ["O", 0.1065, 0.0127, 0.9059], ["Ti", 0.1145, 0.334, 0.6865], ["O", 0.0846, 0.485, 0.2082], ["B", 0.2549, 0.5093, 0.5359], ["Ti", 0.8539, 0.4299, 0.5331], ["B", 0.5002, 0.2884, 0.8713], ["Ti", 0.0284, 0.0269, 0.2388], ["O", 0.6313, 0.0697, 0.4025], ["N", 0.0956, 0.6934, 0.7366], ["Ti", 0.5832, 0.4775, 0.6036], ["N", 0.6803, 0.4882, 0.9921], ["N", 0.8028, 0.0062, 0.5467], ["Ti", 0.4255, 0.7424, 0.5877], ["Ti", 0.4115, 0.3398, 0.1368], ["O", 0.4355, 0.5328, 0.1287], ["N", 0.254, 0.3468, 0.0745], ["O", 0.9027, 0.812, 0.8328], ["N", 0.8379, 0.0433, 0.252], ["O", 0.5643, 0.5028, 0.7796], ["O", 0.8712, 0.5902, 0.0752], ["Ti", 0.7531, 0.1506, 0.9018], ["O", 0.8054, 0.2865, 0.4224], ["Ti", 0.622, 0.6396, 0.3848], ["O", 0.6149, 0.2517, 0.851], ["Ti", 0.437, 0.2063, 0.629], ["Ti", 0.8369, 0.9314, 0.6999], ["O", 0.7448, 0.7431, 0.403], ["N", 0.4601, 0.3588, 0.9721], ["O", 0.1713, 0.2831, 0.329], ["N", 0.0774, 0.722, 0.0058], ["Ti", 0.2802, 0.3725, 0.9039], ["Ti", 0.6328, 0.9972, 0.5594], ["O", 0.8231, 0.3164, 0.9038], ["N", 0.3206, 0.5661, 0.9301], ["O", 0.7257, 0.3952, 0.6565], ["O", 0.677, 0.8869, 0.719], ["Ti", 0.71, 0.379, 0.3024], ["O", 0.6647, 0.5562, 0.2348], ["O", 0.2419, 0.6813, 0.2203], ["O", 0.3234, 0.0732, 0.6641], ["N", 0.229, 0.3845, 0.5641], ["O", 0.5941, 0.2783, 0.2765], ["O", 0.4043, 0.2742, 0.7897], ["N", 0.0891, 0.1717, 0.6158], ["O", 0.1551, 0.9192, 0.2639], ["O", 0.3935, 0.408, 0.3084], ["Ti", 0.089, 0.8405, 0.8722], ["O", 0.9675, 0.3914, 0.6399], ["O", 0.0817, 0.9363, 0.7012], ["Ti", 0.1198, 0.3241, 0.1709], ["Ti", 0.5564, 0.8186, 0.8439], ["Ti", 0.5072, 0.5448, 0.9437], ["N", 0.3284, 0.8529, 0.0797], ["O", 0.1881, 0.4639, 0.7862], ["O", 0.3967, 0.9678, 0.3344], ["O", 0.8291, 0.0766, 0.7803], ["O", 0.8187, 0.3572, 0.1773], ["O", 0.4957, 0.895, 0.5488], ["Ti", 0.8922, 0.6881, 0.4667], ["Ti", 0.9215, 0.6711, 0.742], ["Ti", 0.3006, 0.8531, 0.2404], ["Ti", 0.1126, 0.8035, 0.5997], ["O", 0.575, 0.1282, 0.6413], ["N", 0.2573, 0.7971, 0.8813], ["O", 0.9953, 0.1085, 0.4118], ["O", 0.6837, 0.0388, 0.0019], ["N", 0.9408, 0.5243, 0.4141], ["N", 0.4508, 0.9233, 0.8935], ["O", 0.8355, 0.5985, 0.6013], ["O", 0.4113, 0.179, 0.1853], ["N", 0.0928, 0.1453, 0.1422], ["Ti", 0.9439, 0.7454, 0.1141], ["Ti", 0.2969, 0.3211, 0.4183], ["B", 0.3516, 0.8688, 0.9505], ["Ti", 0.8101, 0.9791, 0.1004], ["N", 0.1574, 0.2358, 0.8389], ["O", 0.476, 0.3643, 0.5685], ["O", 0.8908, 0.1136, 0.0033], ["O", 0.8525, 0.546, 0.8296], ["N", 0.575, 0.7002, 0.9752], ["O", 0.013, 0.3374, 0.0289], ["Ti", 0.0499, 0.1606, 0.9802], ["Ti", 0.264, 0.6336, 0.782], ["N", 0.5391, 0.6286, 0.5354], ["O", 0.0664, 0.718, 0.4632], ["Ti", 0.8147, 0.1101, 0.406], ["Ti", 0.2404, 0.6957, 0.0348], ["Ti", 0.8661, 0.422, 0.04], ["Ti", 0.4832, 0.1243, 0.3226], ["O", 0.4678, 0.6981, 0.3174], ["O", 0.9189, 0.7985, 0.6063], ["O", 0.2397, 0.543, 0.414], ["O", 0.682, 0.4805, 0.4456]]}, "structure_after_r2scan": {"lattice_angstrom": [[11.183, -0.121, 0.137], [-0.121, 10.778, 0.169], [0.137, 0.169, 11.127]], "sites_fractional": [["Ti", 0.0845, 0.59, 0.3372], ["B", 0.0802, 0.0947, 0.5054], ["Ti", 0.7207, 0.4308, 0.8316], ["N", 0.2789, 0.8148, 0.5663], ["Ti", 0.3285, 0.973, 0.5093], ["O", 0.7777, 0.7989, 0.1057], ["Ti", 0.6946, 0.6301, 0.0791], ["Ti", 0.1667, 0.0846, 0.7422], ["N", 0.3857, 0.1706, 0.4579], ["O", 0.157, 0.9937, 0.4944], ["O", 0.9707, 0.9194, 0.114], ["Ti", 0.3752, 0.58, 0.2671], ["O", 0.9749, 0.7094, 0.2701], ["O", 0.3209, 0.5851, 0.6163], ["O", 0.4449, 0.7199, 0.7569], ["O", 0.1033, 0.0089, 0.9099], ["Ti", 0.1142, 0.3339, 0.6817], ["O", 0.1004, 0.4929, 0.2087], ["B", 0.2654, 0.5134, 0.5332], ["Ti", 0.858, 0.4258, 0.5366], ["B", 0.4964, 0.2851, 0.8706], ["Ti", 0.0238, 0.0255, 0.2411], ["O", 0.6331, 0.0669, 0.4061], ["N", 0.0936, 0.6964, 0.7333], ["Ti", 0.5911, 0.478, 0.6074], ["N", 0.6699, 0.489, 0.9897], ["N", 0.8009, 0.0116, 0.5509], ["Ti", 0.4367, 0.7371, 0.5956], ["Ti", 0.4058, 0.3418, 0.1309], ["O", 0.4353, 0.5339, 0.1224], ["N", 0.2524, 0.3409, 0.0688], ["O", 0.8983, 0.805, 0.8308], ["N", 0.838, 0.0421, 0.2554], ["O", 0.5663, 0.5037, 0.7784], ["O", 0.8657, 0.5885, 0.0718], ["Ti", 0.7484, 0.1455, 0.9056], ["O", 0.8111, 0.2874, 0.4241], ["Ti", 0.6338, 0.6411, 0.385], ["O", 0.6107, 0.249, 0.8555], ["Ti", 0.4357, 0.2079, 0.6286], ["Ti", 0.8359, 0.9311, 0.7004], ["O", 0.7583, 0.7466, 0.3975], ["N", 0.4541, 0.3588, 0.9667], ["O", 0.1645, 0.2755, 0.3243], ["N", 0.0775, 0.7211, 0.0095], ["Ti", 0.2796, 0.3744, 0.9], ["Ti", 0.6313, 0.0004, 0.5646], ["O", 0.8175, 0.3124, 0.9103], ["N", 0.316, 0.5658, 0.9246], ["O", 0.7276, 0.3937, 0.6608], ["O", 0.6746, 0.8863, 0.7168], ["Ti", 0.7142, 0.3814, 0.3047], ["O", 0.6684, 0.5526, 0.2363], ["O", 0.2543, 0.6919, 0.2156], ["O", 0.3183, 0.069, 0.6635], ["N", 0.2308, 0.3861, 0.5571], ["O", 0.5957, 0.2785, 0.2917], ["O", 0.4034, 0.2694, 0.7897], ["N", 0.0944, 0.1696, 0.6086], ["O", 0.1545, 0.9247, 0.264], ["O", 0.3848, 0.4059, 0.3045], ["Ti", 0.0851, 0.8359, 0.8682], ["O", 0.9673, 0.387, 0.6452], ["O", 0.0689, 0.9403, 0.7102], ["Ti", 0.1169, 0.3282, 0.1672], ["Ti", 0.554, 0.8284, 0.8434], ["Ti", 0.5026, 0.5534, 0.9369], ["N", 0.3191, 0.8688, 0.0662], ["O", 0.1861, 0.4653, 0.7797], ["O", 0.3918, 0.9634, 0.3393], ["O", 0.8244, 0.0747, 0.7833], ["O", 0.8179, 0.3524, 0.1763], ["O", 0.4893, 0.9017, 0.5519], ["Ti", 0.9002, 0.6935, 0.4642], ["Ti", 0.9234, 0.6678, 0.7376], ["Ti", 0.2974, 0.8682, 0.2282], ["Ti", 0.113, 0.8236, 0.5875], ["O", 0.5731, 0.1324, 0.6429], ["N", 0.2537, 0.8009, 0.8743], ["O", 0.9972, 0.0995, 0.4139], ["O", 0.6809, 0.0316, 0.0107], ["N", 0.9538, 0.5219, 0.4196], ["N", 0.4466, 0.935, 0.8811], ["O", 0.841, 0.5966, 0.598], ["O", 0.4179, 0.1797, 0.1902], ["N", 0.084, 0.1478, 0.1394], ["Ti", 0.9424, 0.7414, 0.1174], ["Ti", 0.2862, 0.3129, 0.4134], ["B", 0.3442, 0.8807, 0.9384], ["Ti", 0.8086, 0.9762, 0.1067], ["N", 0.1528, 0.2345, 0.8341], ["O", 0.4809, 0.3661, 0.5692], ["O", 0.8878, 0.1104, 0.0014], ["O", 0.8521, 0.5391, 0.8304], ["N", 0.5733, 0.7068, 0.9747], ["O", 0.0148, 0.346, 0.0268], ["Ti", 0.0475, 0.1569, 0.9774], ["Ti", 0.2566, 0.6348, 0.7747], ["N", 0.5594, 0.6387, 0.5415], ["O", 0.0716, 0.7297, 0.458], ["Ti", 0.8173, 0.1105, 0.4067], ["Ti", 0.239, 0.6989, 0.0306], ["Ti", 0.8671, 0.4189, 0.0359], ["Ti", 0.4864, 0.1273, 0.3284], ["O", 0.4824, 0.6889, 0.3178], ["O", 0.9196, 0.8033, 0.6022], ["O", 0.2488, 0.5592, 0.4159], ["O", 0.6898, 0.4816, 0.4478]]}, "run_times": ["r²SCAN and HSE06 on the channel's crystal in our DFT code (8 atoms): 8 s on 16 vCPUs (Intel Xeon).", "melt and quench of the insulator on the channel with PET-MAD, 10 runs (286 atoms): 912 to 1,858 s each on 16 vCPUs (AMD EPYC, Intel Xeon).", "r²SCAN relaxation of the stack in our DFT code, 10 runs (382 atoms): 251 to 550 s each on 16 vCPUs (AMD EPYC, Intel Xeon).", "melt, quench and vibrations of the glass with PET-MAD, on its energy's gradient, 6 runs (108 atoms): 3,358 to 4,838 s each on 4 vCPUs (AMD EPYC).", "r²SCAN relaxation of the glass in our DFT code, 6 runs (108 atoms): 186 to 357 s each on 16 vCPUs (AMD EPYC, Intel Xeon).", "levels of the glass in our DFT code, once with HSE06 and twice with dielectric-dependent PBE0, 6 runs (108 atoms): 272 to 725 s each on 16 vCPUs (AMD EPYC, Intel Xeon)."]}